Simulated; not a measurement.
{"formula": "Sc5Co4Cu", "space_group": "P4/mmm", "property": "magnetic moments under pressure", "method": {"name": "r²SCAN, from cells of slightly less and more volume with the shape and atoms relaxed, at 0 K", "program": "dft", "known_error": "In our tests of r²SCAN on three strongly magnetic metals, the net moment's fall with pressure was within 12% of the measured one in two of them, but three times too small in YFe₂, and in 29 crystals whose d ln m/d ln V was 1 or more, another meta-GGA found no magnetic order in half, and typically differed by a factor of two in the rest."}, "notes": ["The remaining notes are on the crystal's structure and ground state.", "r²SCAN puts the magnetic metals Cr, Fe and Co too low in energy beside many of their compounds, so one that has been made can seem unstable, most of all where that element is among its competing phases.", "r²SCAN can give a metal moments that are too large, or that the real one lacks, and can choose the wrong order."], "caution": "The crystal's structure or ground state is in some doubt; see the notes after the results.", "structure": {"cell": {"a": 3.167, "c": 15.788}, "sites": [["Sc", "1a", 0, 0, 0], ["Sc", "2g", 0, 0, 0.1968], ["Sc", "2g", 0, 0, 0.3929], ["Co", "2h", 0.5, 0.5, 0.0994], ["Co", "2h", 0.5, 0.5, 0.2995], ["Cu", "1d", 0.5, 0.5, 0.5]], "relaxed_in": "r²SCAN", "starting_structure": "a calculated one from the Open Quantum Materials Database"}, "values": {"log_moment_slope_with_log_volume": 1.96, "hydrostatic_bulk_modulus_GPa": 97.8}, "ground_state": {"method": "r²SCAN", "program": "dft", "energy_above_hull_meV_per_atom": 2, "magnetic_order": "ferromagnetic", "kind_of_order_is_decided_in_this_method": false}, "notes_on_the_results": {"notes": ["With 2% less and more volume (steps of 0.02 in ln V), and the shape and atoms relaxed, in the same magnetic order, the pressure changes by +2.04 and −1.87 GPa, which is a bulk modulus of 97.8 GPa. Each 1% of volume changes a by 0.33% and c by 0.35%.", "The integral of the spin density's size, which is 0.86 μB per atom, changes by −3.94% when squeezed and by +3.90% when stretched, so d ln m/d ln V is 1.96. The net moment changes by +0.016 and −0.015 μB per formula unit.", "The remaining notes are on the crystal's structure and ground state.", "The magnetic order is undecided, since the lowest states are too close to rank with confidence."]}, "run_times": {"this_property": ["r²SCAN relaxation in a fixed cell, 5 runs (10 atoms, 576 k-points, spin-polarised): from 22 s (2 steps) to 37 s (4 steps) on 16 vCPUs (AMD EPYC), summing to 2.5 min."]}}